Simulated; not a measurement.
{"formula": "V12GaSn3", "space_group": "Pmmm", "property": "relaxed structure and formation energy", "method": {"name": "r²SCAN", "program": "dft", "known_error": "On magnetic metals in our tests, it missed measured formation enthalpies by 0.08 eV per atom and volumes by 2% on average. Its competing phases and elements may have used any of our builds. Put on one zero, their energies agreed within 0.13 meV per atom in nine of ten, but about one magnetic run in fifty ended in another state."}, "notes": ["A learned potential took the relaxation's first steps, and DFT finished it. No distortion of lower symmetry was looked for, except any that an order of spins or orbitals brings, so the crystal may be unstable against one.", "The values with spin–orbit coupling rest on a further run, with no atom moved and the spins started along c. All the others leave it out.", "The hull is built from a list of measured and predicted phases of these elements, in the same method. Most of those were relaxed by a learned potential and then loosely by DFT, which in a few left the potential's cell as it was.", "In our tests the cohesive energies of 22 transition metals missed by 0.4 eV per atom on average, and a compound carries its elements' errors in proportion.", "The states at the Fermi level are averaged over about 0.1 eV.", "A label such as V1 counts that element's sites, in the structure's order.", "The formation energy is relative to bcc V, α-Ga and grey Sn.", "Our list of phases has no other structure of this formula, so none was compared.", "r²SCAN puts grey tin, the reference for Sn, about 0.1 eV per atom too far below white tin, the metal (against the real difference in Mehl et al., arXiv:2010.07168). So a metal's formation energy can be about 0.1 eV too high for each Sn atom, as our fit to measured intermetallics also finds, with a wide scatter. That changes its energy above the hull only where elemental Sn is a competing phase.", "r²SCAN can give a metal moments that are too large, or that the real one lacks, and can choose the wrong order."], "caution": "Some of these results are doubtful; see the notes after them.", "structure": {"cell": {"a": 4.96, "b": 4.957, "c": 9.965}, "sites": [["V", "2i", 0.2591, 0, 0], ["V", "2j", 0.2482, 0, 0.5], ["V", "2r", 0, 0.5, 0.1207], ["V", "2r", 0, 0.5, 0.3739], ["V", "4v", 0.5, 0.2537, 0.242], ["Ga", "1f", 0.5, 0.5, 0], ["Sn", "1h", 0.5, 0.5, 0.5], ["Sn", "2q", 0, 0, 0.2489]], "relaxed_in": "r²SCAN", "before_relaxation": {"source": "a calculated one from the Alexandria database", "space_group": "Pmmm", "cell": {"a": 4.926, "b": 4.947, "c": 9.762}, "sites": [["V", "2i", 0.2691, 0, 0], ["V", "2j", 0.2495, 0, 0.5], ["V", "2r", 0, 0.5, 0.1191], ["V", "2r", 0, 0.5, 0.3715], ["V", "4v", 0.5, 0.2523, 0.2411], ["Ga", "1f", 0.5, 0.5, 0], ["Sn", "1h", 0.5, 0.5, 0.5], ["Sn", "2q", 0, 0, 0.2488]]}}, "values": {"formation_energy_eV_per_atom": -0.16, "energy_above_hull_meV_per_atom": 20, "cohesive_energy_eV_per_atom": 4.45, "band_gap_eV": 0.0, "states_at_fermi_level_per_eV_per_atom": 0.65, "unenhanced_sommerfeld_coefficient_mJ_per_K2_per_mol_of_atoms": 1.52, "density_g_per_cm3": 7.03, "volume_Å3_per_atom": 15.31, "magnetic_order": "antiferromagnetic", "kind_of_order_is_decided_in_this_method": true, "net_moment_μB_per_formula_unit": 0.0, "formation_energy_with_spin_orbit_eV_per_atom": -0.16, "band_gap_with_spin_orbit_eV": 0.0, "states_at_fermi_level_with_spin_orbit_per_eV_per_atom": 0.65, "dimensions_of_bonding": 3, "is_polar": false, "nearest_neighbours_Å": {"V–V": 2.39, "V–Ga": 2.7, "V–Sn": 2.77}, "neighbours": {"V1 and V3": "10 V (2 at 2.39 to 2.57 and 8 at 2.97 to 3.04 Å), 2 Ga at 2.75 to 2.76 Å and 2 Sn at 2.79 Å", "V2 and V4": "10 V (2 at 2.46 to 2.52 and 8 at 3.04 to 3.12 Å) and 4 Sn at 2.77 to 2.79 Å", "V5": "10 V (2 at 2.44 to 2.52 and 8 at 2.97 to 3.12 Å), 1 Ga at 2.70 Å and 3 Sn (2 at 2.78 and 1 at 2.85 Å)", "Ga": "12 V (4 at 2.70, 4 at 2.75 and 4 at 2.76 Å) [icosahedron]", "Sn1 and Sn2": "12 V at 2.77 to 2.85 Å [icosahedron]"}, "lowest_mixture_of_other_formulas": [{"formula": "V3Sn", "space_group": "Pm-3n", "share_of_atoms": 0.75, "formation_energy_eV_per_atom": -0.147, "structure_is_from": "the Materials Project"}, {"formula": "V3Ga", "space_group": "Fm-3m", "share_of_atoms": 0.25, "formation_energy_eV_per_atom": -0.278, "structure_is_from": "our own calculations"}], "energy_above_that_mixture_meV_per_atom": 20}, "notes_on_the_results": {"notes": ["The relaxed crystal is itself among the listed phases, one from Alexandria.", "In its magnetic order, a distortion shifts atoms by up to 0.06 Å, which is averaged out in the structure that is given."]}, "run_times": {"relaxation_and_ground_state": ["The learned potential PET-OMat, first guess at the structure, which DFT may not use (16 atoms): 8 s on 4 vCPUs (Intel Xeon).", "r²SCAN single point, 27 runs (spin-polarised): from 11 s (16 atoms, 144 k-points, light settings) to 3.2 min (32 atoms, 75 k-points, light settings) on 16 vCPUs, summing to 21 min.", "r²SCAN single point, 36 runs: from 16 s (16 atoms, 144 k-points, light settings) to 21 min (32 atoms, 192 k-points, spin-polarised) on 4 vCPUs, summing to 2.2 h.", "r²SCAN single point, 6 runs (spin-polarised): from 4 s (16 atoms, 392 k-points) to 7 s (16 atoms, 360 k-points) on one H100 GPU, summing to 30 s.", "r²SCAN relaxation, 6 runs (spin-polarised): from 36 s (16 atoms, 180 k-points, 6 steps) to 2.7 min (32 atoms, 90 k-points, 9 steps) on 16 vCPUs, summing to 10 min.", "r²SCAN relaxation, 5 runs (16 atoms, 180 k-points, spin-polarised, 7 steps): 2.0 to 9.4 min each on 4 vCPUs, summing to 21 min.", "r²SCAN single point (16 atoms, 144 k-points, spin-polarised, light settings): 3.1 min on 16 vCPUs (AMD EPYC).", "r²SCAN single point with band energies (16 atoms, 360 k-points, bands at 499 k-points, spin-polarised): 3.4 min on 16 vCPUs (AMD EPYC).", "r²SCAN single point with density of states (16 atoms, 64 k-points, 512-point k-mesh for the density of states, spin-polarised): 48 s on 16 vCPUs (Intel Xeon 6975P-C).", "r²SCAN+SOC single point with density of states (16 atoms, 64 k-points, 512-point k-mesh for the density of states): 78 s on 16 vCPUs (AMD EPYC 9R45).", "Together these used 21 vCPU-hours and 30 s of an H100."]}}